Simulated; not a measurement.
{"formula": "Cs2BiCuBr6", "space_group": "Fm-3m", "property": "electric field gradients and quadrupole couplings", "method": {"name": "r²SCAN+rVV10", "program": "dft", "known_error": "In our tests on 74 crystals, 83 quadrupole couplings of various elements lay typically 10% from the measured ones, and within 25% four times in five, though small ones can be far off."}, "notes": ["The gradients are for atoms at rest. Vzz is the tensor's principal value of largest size. A coupling is the size of eQVzz/h, for the isotope's tabulated quadrupole moment Q (Stone, IAEA, INDC(NDS)-0833, 2021).", "Spin–orbit coupling is left out, which can move the gradients at and beside Bi. In our tests it moved some heavy elements' by next to nothing, and Bi's in Bi₂Se₃ by over half.", "The remaining notes are on the crystal's structure and ground state.", "r²SCAN binds monovalent Cu in halides too weakly against divalent Cu and the metal, by 0.3 to 0.5 eV for each Cu atom in our tests against measurement. So it makes the real CuCl, CuBr and CuI unstable, and halides with less Cu too stable.", "r²SCAN+rVV10 puts Cu's and Ag's filled d levels too high, so such a compound's gap is typically 1 to 2 eV too narrow, and can close.", "With spin–orbit coupling a gap in r²SCAN+rVV10 is usually too narrow, so it needn't be nearer the real one than the gap without."], "structure": {"cell": {"a": 10.953}, "sites": [["Cs", "8c", 0.25, 0.25, 0.25], ["Bi", "4a", 0, 0, 0], ["Cu", "4b", 0.5, 0.5, 0.5], ["Br", "24e", 0.2609, 0, 0]], "relaxed_in": "r²SCAN+rVV10", "starting_structure": "a calculated one from the Alexandria database"}, "values": {"sites": {"Cs": {"Vzz_1e21_V_per_m2": 0.0}, "Bi": {"Vzz_1e21_V_per_m2": 0.0}, "Cu": {"Vzz_1e21_V_per_m2": 0.0}, "Br": {"Vzz_1e21_V_per_m2": 29.3, "asymmetry": 0.0, "Vzz_axis": "along ⟨100⟩ (along its bonds to Bi and Cu)", "isotope": "79Br", "quadrupole_coupling_size_MHz": 218, "highest_NQR_line_MHz": 109}}}, "ground_state": {"method": "r²SCAN+rVV10", "program": "dft", "energy_above_hull_meV_per_atom": 12, "magnetic_order": "none"}, "notes_on_the_results": {"notes": ["Among the atoms of Br, Vzz lies along 3 different directions.", "By Löwdin's projections, Br's p orbital along the axis of Vzz holds 1.65 electrons, and the two across it 1.88 each on average. These counts move charge from anions to cations, so they compare only between sites with like neighbours, and to about 0.03 electron. In our tests such counts followed large changes of a gradient, but not always those of about 10%."]}, "run_times": {"this_property": ["r²SCAN+rVV10 single point with electric field gradients (10 atoms, 5×5×5 k-mesh): 25 s on 4 vCPUs (Intel Xeon).", "r²SCAN+rVV10 single point (10 atoms, 5×5×5 k-mesh): 21 s on 4 vCPUs (Intel Xeon).", "Together these used 3.1 vCPU-minutes."]}}